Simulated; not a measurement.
{"series": "Mg adatoms at an A step (with a square microfacet) of metals' close-packed faces", "what_changes": "the substrate's metal", "about": "These values are gathered from the members' own records, and the series may have further members that aren't given here. A pair of members is compared in the methods that have both. The methods disagree on it if two put it in opposite orders, each by more than any stated margin, and it's otherwise too close to tell if one is within that margin. Signs are counted likewise. A percentage is null where the mean size is within the margin. Agreement between methods doesn't show that they're right.", "quantities": [{"quantity": "barrier for hopping along the step's foot, in eV", "methods_and_checks": ["Plane-wave PAW in the DFT code. Sites and paths were searched on a learned potential that was corrected to each member's first method, and were converged in every semilocal one, while any hybrid's values are single points. The steps lie only four to six rows apart, and wider terraces weren't tried. That, the slab's thinness and its k-mesh can each move a small value by a large part of itself. A barrier for hopping is the highest saddle on the lowest route that was found from the adatom's lowest site to a copy of it, less that site's energy. Against 5 measured barriers along steps, r²SCAN+rVV10's median error is 35% (0.27 eV), and against 10 measured Ehrlich–Schwoebel barriers it is 0.15 eV (120% of their mean size), with 0.68 eV the worst. PBEsol's are 39% and 136%, and RPBE's 30% and 98%. Always guessing the median measured value would err by 18% and 0.05 eV (44%), so both miss our marks. It was noticed afterwards that one measured descent probably counts from a trap at the step's brink. Counted so, r²SCAN+rVV10's median error falls to 0.10 eV (85%), which still misses. Real steps have kinks, at which descent can be easier."], "members": [{"member": "Mg(0001)", "note": "Its own record lists a doubt.", "PBEsol": 0.221, "RPBE": 0.22}, {"member": "Al(111)", "r²SCAN+rVV10": 0.236, "PBEsol": 0.195, "RPBE": 0.195}, {"member": "Ti(0001)", "PBEsol": 0.158, "r²SCAN+rVV10": 0.173, "RPBE": 0.139}, {"member": "Co(0001)", "note": "Its own record lists a doubt.", "RPBE": 0.122, "r²SCAN+rVV10": 0.05}, {"member": "fcc Co(111)", "RPBE": 0.12, "r²SCAN+rVV10": 0.129}, {"member": "Ni(111)", "RPBE": 0.158, "r²SCAN+rVV10": 0.158}, {"member": "Cu(111)", "r²SCAN+rVV10": 0.159, "PBEsol": 0.156, "RPBE": 0.15}, {"member": "Zn(0001)", "r²SCAN+rVV10": 0.102, "PBEsol": 0.087, "RPBE": 0.045}, {"member": "Zr(0001)", "note": "Its own record lists a doubt.", "PBEsol": 0.236, "r²SCAN+rVV10": 0.244, "RPBE": 0.243}, {"member": "Ru(0001)", "note": "Its own record lists a doubt.", "PBEsol": 0.287, "r²SCAN+rVV10": 0.295, "RPBE": 0.277}, {"member": "Rh(111)", "note": "Its own record lists a doubt.", "PBEsol": 0.296, "r²SCAN+rVV10": 0.305, "RPBE": 0.293}, {"member": "Pd(111)", "note": "Its own record lists a doubt.", "PBEsol": 0.319, "r²SCAN+rVV10": 0.308, "RPBE": 0.317}, {"member": "Ag(111)", "r²SCAN+rVV10": 0.228, "PBEsol": 0.243, "RPBE": 0.225}, {"member": "Hf(0001)", "note": "Its own record lists a doubt.", "PBEsol": 0.244, "r²SCAN+rVV10": 0.265, "RPBE": 0.252}, {"member": "Re(0001)", "r²SCAN+rVV10": 0.274, "PBEsol": 0.264, "RPBE": 0.257}, {"member": "Os(0001)", "r²SCAN+rVV10": 0.397, "PBEsol": 0.379, "RPBE": 0.368}, {"member": "Ir(111)", "r²SCAN+rVV10": 0.44, "PBEsol": 0.42, "RPBE": 0.411}, {"member": "Pt(111)", "note": "Its own record lists a doubt.", "PBEsol": 0.439, "r²SCAN+rVV10": 0.437, "RPBE": 0.423}, {"member": "Au(111)", "note": "Its own record lists a doubt, and the adatom is only metastable on the surface.", "r²SCAN+rVV10": 0.425, "RPBE": 0.423}]}, {"quantity": "Ehrlich–Schwoebel barrier, by a hop, in eV", "methods_and_checks": ["Plane-wave PAW in the DFT code. Sites and paths were searched on a learned potential that was corrected to each member's first method, and were converged in every semilocal one, while any hybrid's values are single points. The steps lie only four to six rows apart, and wider terraces weren't tried. That, the slab's thinness and its k-mesh can each move a small value by a large part of itself. An Ehrlich–Schwoebel barrier is the descent's saddle less that of the terrace's hop. Against 5 measured barriers along steps, r²SCAN+rVV10's median error is 35% (0.27 eV), and against 10 measured Ehrlich–Schwoebel barriers it is 0.15 eV (120% of their mean size), with 0.68 eV the worst. PBEsol's are 39% and 136%, and RPBE's 30% and 98%. Always guessing the median measured value would err by 18% and 0.05 eV (44%), so both miss our marks. It was noticed afterwards that one measured descent probably counts from a trap at the step's brink. Counted so, r²SCAN+rVV10's median error falls to 0.10 eV (85%), which still misses. Real steps have kinks, at which descent can be easier."], "members": [{"member": "Mg(0001)", "note": "Its own record lists a doubt.", "r²SCAN+rVV10": 0.139, "PBEsol": 0.083, "RPBE": 0.019}, {"member": "Al(111)", "r²SCAN+rVV10": 0.166, "PBEsol": 0.184, "RPBE": 0.118}, {"member": "Ti(0001)", "PBEsol": 0.77, "r²SCAN+rVV10": 0.674}, {"member": "Co(0001)", "note": "Its own record lists a doubt.", "RPBE": 0.483}, {"member": "fcc Co(111)", "RPBE": 0.533, "r²SCAN+rVV10": 0.772}, {"member": "Ni(111)", "RPBE": 0.453, "r²SCAN+rVV10": 0.518}, {"member": "Cu(111)", "r²SCAN+rVV10": 0.494, "PBEsol": 0.475, "RPBE": 0.365}, {"member": "Zn(0001)", "RPBE": -0.002}, {"member": "Zr(0001)", "note": "Its own record lists a doubt.", "PBEsol": 0.732, "RPBE": 0.625}, {"member": "Ru(0001)", "note": "Its own record lists a doubt.", "PBEsol": 0.472, "r²SCAN+rVV10": 0.509, "RPBE": 0.393}, {"member": "Rh(111)", "note": "Its own record lists a doubt.", "PBEsol": 0.462, "r²SCAN+rVV10": 0.488, "RPBE": 0.396}, {"member": "Pd(111)", "note": "Its own record lists a doubt.", "PBEsol": 0.552, "r²SCAN+rVV10": 0.598, "RPBE": 0.493}, {"member": "Ag(111)", "r²SCAN+rVV10": 0.32, "PBEsol": 0.358, "RPBE": 0.226}, {"member": "Hf(0001)", "note": "Its own record lists a doubt.", "PBEsol": 0.712, "r²SCAN+rVV10": 0.678, "RPBE": 0.633}, {"member": "Re(0001)", "RPBE": 0.332}, {"member": "Os(0001)"}, {"member": "Ir(111)", "r²SCAN+rVV10": 0.217, "PBEsol": 0.182, "RPBE": 0.145}, {"member": "Pt(111)", "note": "Its own record lists a doubt.", "PBEsol": 0.286, "r²SCAN+rVV10": 0.336, "RPBE": 0.256}, {"member": "Au(111)", "note": "Its own record lists a doubt, and the adatom is only metastable on the surface.", "r²SCAN+rVV10": 0.26, "PBEsol": 0.269, "RPBE": 0.203}]}, {"quantity": "Ehrlich–Schwoebel barrier, by exchange, in eV", "methods_and_checks": ["Plane-wave PAW in the DFT code. Sites and paths were searched on a learned potential that was corrected to each member's first method, and were converged in every semilocal one, while any hybrid's values are single points. The steps lie only four to six rows apart, and wider terraces weren't tried. That, the slab's thinness and its k-mesh can each move a small value by a large part of itself. An Ehrlich–Schwoebel barrier is the descent's saddle less that of the terrace's hop. Against 5 measured barriers along steps, r²SCAN+rVV10's median error is 35% (0.27 eV), and against 10 measured Ehrlich–Schwoebel barriers it is 0.15 eV (120% of their mean size), with 0.68 eV the worst. PBEsol's are 39% and 136%, and RPBE's 30% and 98%. Always guessing the median measured value would err by 18% and 0.05 eV (44%), so both miss our marks. It was noticed afterwards that one measured descent probably counts from a trap at the step's brink. Counted so, r²SCAN+rVV10's median error falls to 0.10 eV (85%), which still misses. Real steps have kinks, at which descent can be easier."], "members": [{"member": "Mg(0001)", "note": "Its own record lists a doubt.", "r²SCAN+rVV10": -0.014, "PBEsol": -0.062, "RPBE": -0.046}, {"member": "Al(111)", "r²SCAN+rVV10": 0.072, "PBEsol": 0.073, "RPBE": 0.041}, {"member": "Ti(0001)", "PBEsol": 0.932, "r²SCAN+rVV10": 0.682}, {"member": "Co(0001)", "note": "Its own record lists a doubt.", "RPBE": 0.802}, {"member": "fcc Co(111)", "RPBE": 0.759, "r²SCAN+rVV10": 0.883}, {"member": "Ni(111)", "RPBE": 0.714, "r²SCAN+rVV10": 0.893}, {"member": "Cu(111)", "r²SCAN+rVV10": 0.581, "PBEsol": 0.572}, {"member": "Zn(0001)", "RPBE": -0.028}, {"member": "Zr(0001)", "note": "Its own record lists a doubt.", "PBEsol": 0.696, "RPBE": 0.677}, {"member": "Rh(111)", "note": "Its own record lists a doubt.", "PBEsol": 1.021, "r²SCAN+rVV10": 0.96, "RPBE": 0.794}, {"member": "Pd(111)", "note": "Its own record lists a doubt.", "r²SCAN+rVV10": 0.513, "RPBE": 0.352}, {"member": "Ag(111)", "r²SCAN+rVV10": 0.273, "PBEsol": 0.31, "RPBE": 0.13}, {"member": "Hf(0001)", "note": "Its own record lists a doubt.", "PBEsol": 1.16, "r²SCAN+rVV10": 1.238, "RPBE": 1.134}, {"member": "Pt(111)", "note": "Its own record lists a doubt.", "PBEsol": 0.63, "r²SCAN+rVV10": 0.596, "RPBE": 0.412}, {"member": "Au(111)", "note": "Its own record lists a doubt, and the adatom is only metastable on the surface.", "r²SCAN+rVV10": 0.001, "PBEsol": 0.067, "RPBE": -0.092}]}, {"quantity": "energy at the step's foot, from the terrace, in eV", "methods_and_checks": ["Plane-wave PAW in the DFT code. Sites and paths were searched on a learned potential that was corrected to each member's first method, and were converged in every semilocal one, while any hybrid's values are single points. The steps lie only four to six rows apart, and wider terraces weren't tried. That, the slab's thinness and its k-mesh can each move a small value by a large part of itself. It is negative where the step's foot binds the adatom more strongly than the terrace does. It wasn't checked against measurements."], "members": [{"member": "Mg(0001)", "note": "Its own record lists a doubt.", "r²SCAN+rVV10": -0.779, "PBEsol": -0.744, "RPBE": -0.684}, {"member": "Al(111)", "r²SCAN+rVV10": -0.785, "PBEsol": -0.705, "RPBE": -0.623}, {"member": "Ti(0001)", "PBEsol": -0.267, "r²SCAN+rVV10": -0.218}, {"member": "Co(0001)", "note": "Its own record lists a doubt.", "RPBE": -0.428}, {"member": "fcc Co(111)", "RPBE": -0.437, "r²SCAN+rVV10": -0.293}, {"member": "Ni(111)", "RPBE": -0.639, "r²SCAN+rVV10": -0.708}, {"member": "Cu(111)", "r²SCAN+rVV10": -0.492, "PBEsol": -0.502, "RPBE": -0.432}, {"member": "Zn(0001)", "RPBE": -0.756}, {"member": "Zr(0001)", "note": "Its own record lists a doubt.", "PBEsol": -0.431, "RPBE": -0.383}, {"member": "Ru(0001)", "note": "Its own record lists a doubt.", "PBEsol": -0.809, "r²SCAN+rVV10": -0.803, "RPBE": -0.743}, {"member": "Rh(111)", "note": "Its own record lists a doubt.", "PBEsol": -0.885, "r²SCAN+rVV10": -0.9, "RPBE": -0.803}, {"member": "Pd(111)", "note": "Its own record lists a doubt.", "PBEsol": -0.827, "r²SCAN+rVV10": -0.818, "RPBE": -0.763}, {"member": "Ag(111)", "r²SCAN+rVV10": -0.537, "PBEsol": -0.545, "RPBE": -0.464}, {"member": "Hf(0001)", "note": "Its own record lists a doubt.", "PBEsol": -0.376, "r²SCAN+rVV10": -0.391, "RPBE": -0.326}, {"member": "Re(0001)"}, {"member": "Os(0001)"}, {"member": "Ir(111)", "r²SCAN+rVV10": -1.141, "PBEsol": -1.111, "RPBE": -1.007}, {"member": "Pt(111)", "note": "Its own record lists a doubt.", "PBEsol": -0.952, "r²SCAN+rVV10": -0.96, "RPBE": -0.859}, {"member": "Au(111)", "note": "Its own record lists a doubt, and the adatom is only metastable on the surface.", "r²SCAN+rVV10": -0.794, "PBEsol": -0.765, "RPBE": -0.691}]}, {"quantity": "adsorption energy at the step's foot, in eV", "methods_and_checks": ["Plane-wave PAW in the DFT code. Sites and paths were searched on a learned potential that was corrected to each member's first method, and were converged in every semilocal one, while any hybrid's values are single points. The steps lie only four to six rows apart, and wider terraces weren't tried. That, the slab's thinness and its k-mesh can each move a small value by a large part of itself. An adsorption energy is from the clean slab and the free atom, and is negative where the atom binds. Against 26 measured adsorption energies of metal atoms, nearly all on metals, r²SCAN+rVV10's median error is 26% (0.53 eV; always guessing the measured median gives 15%), and it binds too strongly in 21. That misses our mark of 10%."], "members": [{"member": "Mg(0001)", "note": "Its own record lists a doubt.", "r²SCAN+rVV10": -1.597, "PBEsol": -1.529, "RPBE": -1.162}, {"member": "Al(111)", "r²SCAN+rVV10": -1.95, "PBEsol": -1.843, "RPBE": -1.389}, {"member": "Ti(0001)", "PBEsol": -2.372, "r²SCAN+rVV10": -2.4, "RPBE": -1.86}, {"member": "Co(0001)", "note": "Its own record lists a doubt.", "RPBE": -2.023, "r²SCAN+rVV10": -2.642}, {"member": "fcc Co(111)", "RPBE": -2.111, "r²SCAN+rVV10": -2.694}, {"member": "Ni(111)", "RPBE": -2.413, "r²SCAN+rVV10": -3.067}, {"member": "Cu(111)", "r²SCAN+rVV10": -2.551, "PBEsol": -2.463, "RPBE": -1.772}, {"member": "Zn(0001)", "r²SCAN+rVV10": -1.82, "PBEsol": -1.707, "RPBE": -1.163}, {"member": "Zr(0001)", "note": "Its own record lists a doubt.", "PBEsol": -2.357, "r²SCAN+rVV10": -2.426, "RPBE": -1.878}, {"member": "Ru(0001)", "note": "Its own record lists a doubt.", "PBEsol": -3.292, "r²SCAN+rVV10": -3.399, "RPBE": -2.617}, {"member": "Rh(111)", "note": "Its own record lists a doubt.", "PBEsol": -3.614, "r²SCAN+rVV10": -3.733, "RPBE": -2.881}, {"member": "Pd(111)", "note": "Its own record lists a doubt.", "PBEsol": -3.772, "r²SCAN+rVV10": -3.799, "RPBE": -2.999}, {"member": "Ag(111)", "r²SCAN+rVV10": -2.169, "PBEsol": -2.201, "RPBE": -1.469}, {"member": "Hf(0001)", "note": "Its own record lists a doubt.", "PBEsol": -2.372, "r²SCAN+rVV10": -2.548, "RPBE": -1.91}, {"member": "Re(0001)", "r²SCAN+rVV10": -3.012, "PBEsol": -2.898, "RPBE": -2.275}, {"member": "Os(0001)", "r²SCAN+rVV10": -3.68, "PBEsol": -3.5, "RPBE": -2.836}, {"member": "Ir(111)", "r²SCAN+rVV10": -4.187, "PBEsol": -3.956, "RPBE": -3.249}, {"member": "Pt(111)", "note": "Its own record lists a doubt.", "PBEsol": -4.161, "r²SCAN+rVV10": -4.36, "RPBE": -3.445}, {"member": "Au(111)", "note": "Its own record lists a doubt, and the adatom is only metastable on the surface.", "r²SCAN+rVV10": -3.107, "PBEsol": -3.007, "RPBE": -2.324}], "agreement": {"margin": 0.02, "all methods": {"on_each_member's_sign": {"agree": 19, "disagree": 0}, "on_each_pair's_order": {"agree": 163, "disagree": 4, "too_close_to_tell": 4}}, "RPBE against r²SCAN+rVV10": {"on_each_member's_sign": {"agree": 19, "disagree": 0}, "on_each_pair's_order": {"agree": 165, "disagree": 3, "too_close_to_tell": 3}, "mean_difference": 0.703, "mean_absolute_difference_as_percent_of_the_mean_size": 24.2, "mean_absolute_difference_in_changes_between_members_as_percent_of_their_mean_size": 17.4}, "PBEsol against r²SCAN+rVV10": {"on_each_member's_sign": {"agree": 16, "disagree": 0}, "on_each_pair's_order": {"agree": 116, "disagree": 0, "too_close_to_tell": 4}, "mean_difference": 0.106, "mean_absolute_difference_as_percent_of_the_mean_size": 3.8, "mean_absolute_difference_in_changes_between_members_as_percent_of_their_mean_size": 7.6}}}]}